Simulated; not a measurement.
{"formula": "BaSO4", "space_group": "Pnma", "property": "relaxed structure and ground state", "method": {"name": "LDA", "program": "dft", "in_general": "The crystal is relaxed with density functional theory in a plane-wave PAW code, using LDA, the local density approximation, with spin. DFT starts from a learned potential's guess (PET-MAD or PET-OMat) where that lies near the starting structure, and from the starting structure too where the guess goes far. A few collinear magnetic orders are tried wherever a moment survives, and the relaxation keeps the starting symmetry unless such an order lowers it. All this is at 0 K, for perfectly ordered crystals, without zero-point energy, spin–orbit coupling, a Hubbard U or long-range dispersion forces.", "caveats": ["Its PAW files were made for PBE, and in tests two programs' LDA formation energies typically differed by 0.01 eV per atom, and by 0.02 in oxides."]}, "structure": {"cell": {"a": 8.73, "b": 5.312, "c": 7.02}, "sites": [["Ba", "4c", 0.1844, 0.25, 0.1571], ["S", "4c", 0.0637, 0.25, 0.6912], ["O", "4c", 0.1874, 0.25, 0.5478], ["O", "4c", 0.4105, 0.25, 0.8946], ["O", "8d", 0.0814, 0.0238, 0.8144]], "relaxed_in": "LDA", "starting_structure": "a measured one from the Crystallography Open Database", "before_relaxation": {"space_group": "Pnma", "cell": {"a": 8.881, "b": 5.454, "c": 7.157}, "sites": [["Ba", "4c", 0.1845, 0.25, 0.1584], ["S", "4c", 0.0625, 0.25, 0.691], ["O", "4c", 0.1824, 0.25, 0.5501], ["O", "4c", 0.412, 0.25, 0.8927], ["O", "8d", 0.0806, 0.0301, 0.8111]]}}, "values": {"volume_Å3_per_atom": 13.57, "density_g_per_cm3": 4.76, "formation_energy_eV_per_atom": -2.612, "band_gap_eV": 6.4, "least_direct_gap_eV": 6.45, "magnetic_order": "none"}, "measured": ["Measured at 293 K: a = 8.881 Å, b = 5.454 Å and c = 7.157 Å (Paulsen et al., Zeitschrift für Kristallographie - New Crystal Structures, 2023; COD 8107510). The relaxed volume is 6.1% smaller. In the measured cell, the relaxed fractional coordinates put every atom within 0.05 Å of its measured place."], "notes_on_the_results": {"notes": ["Relaxed BaSO₄: space group Pnma, 24 atoms in the primitive cell, 13.57 Å³ per atom, 4.76 g/cm³", "Neighbours: Ba has 12 O at 2.70 to 3.24 Å. S has 4 O (1 at 1.47, 1 at 1.48 and 2 at 1.49 Å). O1 has 1 S at 1.48 Å and 3 Ba (1 at 2.74 and 2 at 2.98 Å). O2 has 1 S at 1.47 Å and 3 Ba (1 at 2.70 and 2 at 3.24 Å). O3 has 1 S at 1.49 Å and 3 Ba (1 at 2.74, 1 at 2.75 and 1 at 2.84 Å). The shortest Ba–S distance is 3.44 Å.", "Formation energy: −2.612 eV per atom, from bcc Ba (space group Im-3m), orthorhombic S₈ (space group Fddd) and O₂ molecules.", "Magnetism: no moments survive from a start with parallel spins.", "Band gap (LDA): 6.40 eV, indirect, from a point near k = (0, 0, 0.33) to Γ. At their nearest, the two edges' k-points lie 0.30 Å⁻¹ apart. The least direct gap is 6.45 eV, at Γ. Here k is in the reciprocal axes of the conventional cell."]}, "run_times": {"this_calculation": ["The learned potential PET-MAD, first guess at the structure, which DFT may not use (24 atoms): 11 s on 4 vCPUs (Intel Xeon).", "LDA single point, 2 runs (24 atoms): 9 s (120 k-points) and 22 s (36 k-points, spin-polarised) on 4 vCPUs (AMD EPYC).", "LDA relaxation (24 atoms, 36 k-points, 8 steps): 55 s on 4 vCPUs (AMD EPYC).", "LDA single point with band energies (24 atoms, 36 k-points, bands at 56 k-points): 5 s on 16 vCPUs (AMD EPYC).", "LDA single point with band energies, 2 runs (24 atoms, 36 k-points): 7 s (bands at 12 k-points) and 8 s (bands at 13 k-points) on 4 vCPUs (AMD EPYC).", "Together these used 8.8 vCPU-minutes."]}}